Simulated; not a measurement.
{"formula": "CsV2Br8", "space_group": "P-1", "property": "Bader charges", "method": {"name": "r²SCAN+U+rVV10 (U = 1 eV on V), with Bader's analysis of the density", "program": "our DFT code", "known_error": "In our tests on over 100 crystals, our DFT code's and VASP's mean charges of an element differed by 0.01 e in the median, and by about 0.3 e at most, in perchlorates, where our DFT code's match a calculation with all the electrons."}, "notes": ["Sites are numbered by element in the order of the structure's list, and are given only where an element's atoms differ by 0.05 e or more.", "A Bader charge is not an oxidation state: in a salt it's usually smaller, and in an alloy it also counts how the atoms share the space.", "Our own script averages the atoms' charges, and gives any maximum of the density on a bond between two like atoms of a non-metal or metalloid to those atoms.", "Electrons between the atoms, as in an electride, count as an atom's unless the density has a maximum there.", "The remaining notes are on the crystal's structure and ground state.", "r²SCAN+U+rVV10 can choose the wrong magnetic order, or give one to a crystal that really has none.", "With a U, an order of the d orbitals can distort a crystal far more than it really does."], "caution": "The crystal's structure or ground state is in some doubt; see the notes after the results.", "structure": {"cell": {"a": 6.701, "b": 6.754, "c": 8.643, "alpha": 75.17, "beta": 82.76, "gamma": 80.25}, "sites": [["Cs", "1a", 0, 0, 0], ["V", "2i", 0.2296, 0.3542, 0.3092], ["Br", "2i", 0.1004, 0.5708, 0.774], ["Br", "2i", 0.2267, 0.1106, 0.5532], ["Br", "2i", 0.3285, 0.6634, 0.3207], ["Br", "2i", 0.4388, 0.2169, 0.1107]], "relaxed_in": "r²SCAN+U+rVV10 (U = 1 eV on V)", "starting_structure": "a calculated one from the Alexandria database"}, "values": {"mean_charges_e": {"Cs": 0.87, "V": 1.63, "Br": -0.52}, "charges_of_unlike_sites_e": {"Br1": -0.53, "Br2": -0.49, "Br3": -0.49, "Br4": -0.55}, "mean_basin_volumes_Å3": {"Cs": 39.0, "V": 11.3, "Br": 38.7}}, "ground_state": {"method": "r²SCAN+U+rVV10", "program": "our DFT code", "energy_above_hull_meV_per_atom": 86, "magnetic_order": "ferromagnetic", "kind_of_order_is_decided_in_this_method": false}, "notes_on_the_results": {"notes": ["The remaining notes are on the crystal's structure and ground state.", "The crystal's relaxation moved far from the starting structure.", "The crystal's relaxation began in space group C2/m with 11 atoms in the primitive cell, and didn't keep that symmetry.", "The magnetic order is undecided, since the lowest states are too close to rank with confidence.", "The ground state's Fermi level lies about 0.2 eV below a gap of about 1.3 eV, with 1 hole between them for every 11 atoms.", "The crystal comes out as a metal with its U, which suits insulators: a U favours moments, and an order of charges or orbitals that would open a gap can be missed."]}, "run_times": {"this_property": ["Our DFT code, r²SCAN+U+rVV10 single point with Bader charges (11 atoms, 288 k-points, spin-polarised): 4.1 min on 16 vCPUs (Intel Xeon)."]}}